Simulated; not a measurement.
{"formula": "CaPbO3", "space_group": "Pnma", "property": "lattice thermal conductivity", "of": {"temperature_K": 600}, "method": {"name": "the phonons' Boltzmann equation by relaxation times, with three-phonon and isotope scattering, and wave-like tunnelling between branches, on forces from r²SCAN", "program": "The DFT code and phono3py 4.13, with our own scripts for the force constants", "known_error": "In our tests near 300 K, some in PBEsol, crystals that were too anharmonic for this method or had imaginary modes came out at 0.3 to 4 times the measured value."}, "notes": ["The crystal is taken as perfectly ordered, and any mixing of its elements on one kind of site, as in a solid solution, would usually lower the conductivity, and greatly if their masses differ widely.", "An element's sites are numbered in the order in which the structure lists them.", "The vibrations are calculated without spin–orbit coupling, which can shift them with such heavy atoms.", "The remaining notes are on the crystal's structure and ground state.", "A real form can lie above another if it is made at high pressure or temperature. DFT can also misrank two forms, as r²SCAN puts rutile above anatase, and hcp Co above bcc.", "The gap in r²SCAN is typically 20 to 30% too narrow, by our tests."], "caution": "Some of these results are doubtful; see the notes after them.", "structure": {"cell": {"a": 5.91, "b": 8.172, "c": 5.664}, "sites": [["Ca", "4c", 0.0607, 0.25, 0.4819], ["Pb", "4a", 0, 0, 0], ["O", "4c", 0.4406, 0.25, 0.6267], ["O", "8d", 0.1953, 0.5666, 0.6904]], "relaxed_in": "r²SCAN", "starting_structure": "a calculated one from the Materials Project"}, "values": {"conductivity_W_per_m_K": null}, "ground_state": {"method": "r²SCAN", "program": "dft", "energy_above_hull_meV_per_atom": 17, "magnetic_order": "none"}, "notes_on_the_results": {"notes": ["The conductivity isn't settled, since the fitted force constants give imaginary phonons, among them one of 18i cm⁻¹ at Γ, with 68% of its kinetic energy on O (68% on O2), 16% on Ca and 16% on Pb, so the crystal may be unstable at 0 K in this method, though the error from the fit or the k-points can be as large in a soft mode.", "With the imaginary modes simply left out, phono3py gives 1.2 W/(m K) at 600 K, as a mean over directions, with principal values from 1.0 to 1.4. That is by relaxation times and tunnelling, and without four-phonon scattering. It may be far off, and counts as no value. In our test in DFT, five real crystals with modes of up to 110i cm⁻¹ came out at 0.3 to 1.9 times their measured conductivities.", "Its harmonic spectrum, by frozen waves, leaves it unsettled whether any mode is imaginary. The lowest came out at 15i cm⁻¹ at Γ.", "The remaining notes are on the crystal's structure and ground state.", "The crystal lies 17 meV per atom above another structure of this formula, one from OQMD in space group R-3."]}, "run_times": {"this_property": ["Drawing of randomly displaced supercells: 2 s on 4 vCPUs (AMD EPYC).", "r²SCAN single point, 74 runs: from 9 s (60 atoms, 2×2×2 k-mesh) to 41 s (100 atoms, 12 k-points) on 16 vCPUs, summing to 23 min.", "r²SCAN DFPT permittivity and Born charges with their ground state (20 atoms, 90 k-points, further k-points of its own for the field's response): 84 s on 16 vCPUs (AMD EPYC).", "phono3py, harmonic phonons, after a fit of force constants to given forces (20 atoms, 315 q-points): 76 s on 16 vCPUs (AMD EPYC).", "phono3py, phonon Boltzmann transport by relaxation times with three-phonon scattering, after a fit of force constants to given forces (20 atoms, 315 q-points): 2.7 min on 16 vCPUs (AMD EPYC).", "Together these used 7.7 vCPU-hours."]}}